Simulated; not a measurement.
{"formula": "BN", "space_group": "P6_3/mmc", "property": "self-trapping of a carrier as a small polaron", "of": {"carrier": "electron"}, "method": {"name": "r²SCAN+rVV10 supercell at one k-point, searched from several distortions in PBEsol, with the carrier's self-interaction avoided by taking its energy from an orbital of the distorted, neutral cell and its forces from a run with a twentieth of it, and corrected for the cell's size", "program": "VASP 6.6.1, with our DFT code for the permittivities, and pydefect 0.10.1 for the correction", "known_error": "In 34 cases in oxides and halides, of which only three were free holes, it agreed with measurement on whether a carrier traps itself."}, "notes": ["A starting distortion around a single atom was calculated for B, and for no other element.", "The remaining notes are on the crystal's structure and ground state.", "The gap in r²SCAN+rVV10 is typically 20 to 30% too narrow, by our tests."], "caution": "Some of these results are doubtful; see the notes after them.", "structure": {"cell": {"a": 2.499, "c": 7.006}, "sites": [["B", "2c", "1/3", "2/3", 0.25], ["N", "2b", 0, 0, 0.25]], "relaxed_in": "r²SCAN+rVV10", "starting_structure": "a calculated one from the Materials Project"}, "values": {"trapping_energy_eV": 0.0}, "ground_state": {"method": "r²SCAN+rVV10", "program": "our DFT code", "energy_above_hull_meV_per_atom": 14, "magnetic_order": "none"}, "notes_on_the_results": {"notes": ["The perfect crystal gains by a distortion that a defect or a carrier set off in another calculation, so it is probably unstable at 0 K, and these numbers are for the undistorted form.", "The supercell has 80 atoms, and its images lie 9.6 Å apart. In that cell, at one mean-value k-point, away from Γ, VASP relaxed two starting distortions with PBEsol, in which none bound the electron, and then the likeliest that hadn't stayed localised with r²SCAN+rVV10. In r²SCAN+rVV10, at that k-point, the undistorted cell's lowest empty orbital is 72% on B and 28% on N, counting only what lies within spheres about the atoms, which would miss much of it if it is s-like.", "No self-trapped electron was found. Held on a single B (one with 3 N neighbours), it costs 0.71 eV more than a free electron at the conduction-band bottom, and is on the verge of spreading out. So the trapping energy is given as 0. A large polaron, wider than the cell, isn't ruled out.", "The remaining notes are on the crystal's structure and ground state.", "The crystal lies 14 meV per atom above another structure of this formula, a measured one (COD 9008997) in space group P6_3/mmc too but with its atoms arranged differently."]}, "run_times": {"this_property": ["Our DFT code, r²SCAN single point, 2 runs (4 atoms): 4 s (324 k-points) and 4 s (1,350 k-points) on 4 vCPUs (AMD EPYC).", "Our DFT code, r²SCAN single point with band energies, 3 runs (4 atoms, 324 k-points): from 4 s (bands at 154 k-points) to 4 s (bands at 14 k-points) on 4 vCPUs (AMD EPYC), summing to 12 s.", "Our DFT code, r²SCAN DFPT Γ-point phonons, permittivity and Born charges with their ground state (4 atoms, 324 k-points, 324-point k-mesh for the density and further k-points of its own for the field's response): 9 s on 4 vCPUs (AMD EPYC).", "pydefect, finite-size charge corrections, 2 runs: 3 to 5 s each on 4 vCPUs (AMD EPYC)."]}}